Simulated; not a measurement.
{"formula": "Cs2SnI6", "space_group": "Fm-3m", "property": "relaxed structure and ground state", "method": {"name": "revPBE", "program": "dft", "in_general": "The crystal is relaxed with density functional theory in a plane-wave PAW code, using revPBE, a GGA functional, with spin. DFT starts from a learned potential's guess (PET-MAD or PET-OMat) where that lies near the starting structure, and from the starting structure too where the guess goes far. A few collinear magnetic orders are tried wherever a moment survives, and the relaxation keeps the starting symmetry unless such an order lowers it. All this is at 0 K, for perfectly ordered crystals, without zero-point energy, spin–orbit coupling, a Hubbard U or long-range dispersion forces.", "caveats": ["Spin–orbit coupling, which is left out, may narrow this gap. In our tests on 207 iodides, pooled over methods from PBE and r²SCAN to hybrids and G₀W₀, it took 0.2 eV off the gap in the median, and up to 0.5."]}, "structure": {"cell": {"a": 12.625}, "sites": [["Cs", "8c", 0.25, 0.25, 0.25], ["Sn", "4a", 0, 0, 0], ["I", "24e", 0.2323, 0, 0]], "relaxed_in": "revPBE", "starting_structure": "a measured one from the Crystallography Open Database", "before_relaxation": {"space_group": "Fm-3m", "cell": {"a": 11.628}, "sites": [["Cs", "8c", 0.25, 0.25, 0.25], ["Sn", "4a", 0, 0, 0], ["I", "24e", 0.2454, 0, 0]]}}, "values": {"volume_Å3_per_atom": 55.9, "density_g_per_cm3": 3.78, "formation_energy_eV_per_atom": -0.917, "band_gap_eV": 0.63, "least_direct_gap_eV": 0.63, "magnetic_order": "none"}, "measured": ["Measured at an unlisted temperature: a = 11.628 Å (Stoumpos et al., Inorganic Chemistry, 2013; COD 4335642). The relaxed volume is 28.0% larger. In the measured cell, the relaxed fractional coordinates put every atom within 0.16 Å of its measured place."], "notes_on_the_results": {"notes": ["Relaxed Cs₂SnI₆: space group Fm-3m, 9 atoms in the primitive cell, 55.90 Å³ per atom, 3.78 g/cm³", "Neighbours: Cs has 12 I at 4.47 Å [CsI₁₂ cuboctahedron]. Sn has 6 I at 2.93 Å [SnI₆ octahedron]. I has 1 Sn at 2.93 Å and 4 Cs at 4.47 Å.", "Formation energy: −0.917 eV per atom, from bcc Cs (space group Im-3m), grey Sn (space group Fd-3m) and solid I₂ (space group Cmce).", "Magnetism: no moments survive from a start with parallel spins.", "Band gap (revPBE): 0.63 eV, direct, at Γ. Spin–orbit coupling, which is left out, may narrow this gap. In our tests on 207 iodides, pooled over methods from PBE and r²SCAN to hybrids and G₀W₀, it took 0.2 eV off the gap in the median, and up to 0.5."]}, "run_times": {"this_calculation": ["revPBE single point (9 atoms, 3×3×3 k-mesh, spin-polarised): 8 s on 4 vCPUs (Intel Xeon).", "revPBE relaxation, 3 runs (9 atoms): from 7 s (4×4×4 k-mesh, 2 steps) to 17 s (4×4×4 k-mesh, 6 steps) on 4 vCPUs, summing to 36 s.", "revPBE single point with band energies, 2 runs (9 atoms, 4×4×4 k-mesh): 5 s (bands at 2 k-points) and 10 s (bands at 20 k-points) on 4 vCPUs.", "Together these used 3.9 vCPU-minutes."]}}